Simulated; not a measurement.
{"layers_of": "C", "formula": "C", "series": "Only the coverage changes.", "face": "MnP-type RhSi(011)", "about": "Part of a network of reactions for the thermal atomic layer deposition of RhSi on itself. The slab was cut from the crystal at rev-vdW-DF2's lattice (a = 5.570, b = 3.107, c = 6.393 Å), and is 7.0 Å thick, with its lowest 50% of atoms held and Si outermost. In rev-vdW-DF2 it had the lowest surface energy of 38 endings of 9 low-index faces that aren't polar, each in its smallest cell, at chemical potentials midway between those of the film's equilibria with its two neighbouring solids. In rev-vdW-DF2's tests of this slab with Cl, CO and an adatom, a finer k-mesh than the energies' moved an energy of adsorption by up to 0.02 eV (1.2%), and more held layers by 0.05 eV (3.8%), where the percentages are of those energies' mean size. The film is taken to be this form of the crystal, though it may grow in another, or be amorphous.", "method": "Plane-wave PAW DFT in our DFT code. rev-vdW-DF2 made the structures and vibrations, from starts that learned potentials proposed, and r²SCAN+rVV10, optB88-vdW and RPBE are single points on those structures. optB88-vdW is close kin to rev-vdW-DF2, so their agreement shows little. RPBE has no dispersion, so it binds large fragments too weakly, to the slab and to each other. A star marks what is adsorbed. Energies are electronic, with no zero-point energy unless they say so. PET-MAD ran with D3 dispersion. The slab is Rh48Si48, with its lowest 48 atoms held, in a cell of 1.58 nm² by 22.5 Å, with a dipole correction. Its k-mesh is 2×2 shifted for structures and 2×2 shifted for energies, which are extrapolated from a Gaussian smearing of 0.2 eV. Each energy had a search for lower electronic states. rev-vdW-DF2's also tested for a magnet, and the other methods have spin only where it found one. Each layer is the lowest that was found with every copy whole and touching the slab, and with no atom of the slab over about 1.8 Å from its site. It has to repeat with the cell, so an order that doesn't fit is missed. Copies may not come within bonding distance, of about 1.25 single bonds, except by metal, Si or B atoms, or as bare P. Nothing here tests a layer against breaking up, or against a compound of the film.", "known_errors": ["Against 9 binding energies of H, O and small molecules on Ru, Rh and Ir, derived from measurements, the mean absolute error was 0.33 eV (29% of the mean size) in rev-vdW-DF2, 0.49 (43%) in r²SCAN+rVV10, 0.33 (29%) in optB88-vdW and 0.29 (25%) in RPBE. In rev-vdW-DF2, all of them were too strong. RPBE's error is mostly that of NH₃ and two alkanes, which it binds too weakly or not at all. In rev-vdW-DF2, 7 differences between them of over 0.2 eV (0.61 on average) were 25% off, and 100% had the right sign. So rev-vdW-DF2 missed our pass mark (0.2 eV and 25%, with differences under 50% off and 85% right in sign). Trends between faces are barely tested. No measured case had a halogen, a precursor or a large ligand, or was on Mo or a compound.", "Against the 7 densest layers seen in vacuum on Ru and Rh, the mean absolute error was 0.10 of a layer (17% of the mean size) in rev-vdW-DF2, 0.14 (23%) in r²SCAN+rVV10, 0.10 (17%) in optB88-vdW and 0.08 (14%) in RPBE. Ours end where one more molecule binds by under 30 kT, partly at assumed temperatures, and Cl's and Br's were 56% and 31% too dense in rev-vdW-DF2, though slow sticking may limit the measured ones. Against 2 measured falls of binding with coverage on Ru, the mean absolute error was 0.18 eV (41% of the mean size) in rev-vdW-DF2, 0.15 (34%) in r²SCAN+rVV10, 0.18 (40%) in optB88-vdW and 0.07 (16%) in RPBE. So rev-vdW-DF2 met our pass mark (20% in the layers, and 0.2 eV and 50% in the falls). No measured case was of a large ligand, or on Mo or a compound.", "For 42 random fragments and faces, a search twice as long from another seed differed by 0.010 eV a copy on average over 216 counts (4% of their mean change with coverage), and 0.24 at worst, where no atom of the slab had moved by over 0.8 Å. Where one had, it was 0.037 eV a copy on average over 69 counts (11% of their mean change with coverage), and 0.23 at worst.", "In 54 random cases with no spin in the narrower cells, VASP's r²SCAN+rVV10 gave the changes in a copy's mean energy with coverage within 0.011 eV of this program's on average (2.4% of their mean size), and 0.05 eV at worst."], "search": "At each count the learned potential PET-MAD began 64 to 80 relaxations, of ordered and random arrangements and of changes to the lowest. Another learned potential also ranked the lowest, with short anneals. DFT relaxed up to 4 of each count, and a lower one may exist.", "reaction": "CH4(g) → C* + 2 H2(g)", "how_to_read": "A further copy's energy is the mean for those added since the row before. Structures have z from the clean slab's highest atom. Only the last listed copy vibrates, with everything else still, and it needn't be a typical one.", "clean_face_in_rev-vdW-DF2": {"sides_Å": [[13.22, 0.0], [-5.57, 11.98]], "repeats_of_its_smallest_cell": 4, "work_function_eV": 4.84, "highest_atoms_Å": "Si 11.71 0.80 -1.38; Si 7.02 3.80 -1.38; Si -2.37 9.79 -1.38; Si 2.32 6.80 -1.38; Si 4.75 9.46 -1.38; Si 5.62 0.48 -1.38; Si 9.45 6.47 -1.38; Si 0.93 3.47 -1.38; Rh 2.45 9.17 -0.78; Rh 3.32 0.18 -0.78; Rh 7.15 6.17 -0.78; Rh -1.38 3.18 -0.78; Rh 7.72 1.59 -0.78; Rh 3.02 4.59 -0.78; Rh 6.85 10.58 -0.78; Rh -1.67 7.58 -0.78; Rh 4.15 11.64 -0.54; Rh 5.02 2.65 -0.54; Rh 8.85 8.64 -0.54; Rh 0.33 5.65 -0.54; Rh 4.55 7.17 -0.54; Rh -0.15 10.17 -0.54; Rh 9.24 4.18 -0.54; Rh 0.72 1.18 -0.54; Si 9.94 1.96 0.00; Si 5.25 4.96 0.00; Si -4.14 10.95 0.00; Si 0.55 7.96 0.00; Si 1.85 11.34 0.00; Si 2.72 2.35 0.00; Si 6.54 8.35 0.00; Si -1.97 5.35 0.00"}, "layers": [{"copies": 1, "per_nm²": 0.6, "each_further_copy_eV": {"rev-vdW-DF2": 2.91, "r²SCAN+rVV10": 3.09, "optB88-vdW": 2.89, "RPBE": 3.13, "range": "0.24 eV, 8% of their mean size (0.20 eV without RPBE)", "signs": "agree"}, "in_rev-vdW-DF2": {"copies_by_their_bonds": {"C to 2 Rh and 2 Si": 1}, "bonds_to_the_slab_Å": {"C–Rh": "2.17 to 2.18", "C–Si": "1.84 to 1.85"}, "mean_bader_charge_e": -1.67, "work_function_eV": 4.93, "largest_move_of_a_slab_atom_Å": 0.3, "the_last_copy's_wavenumbers_cm-1": "290 476 770", "structure_Å": "C 3.90 3.66 0.84"}}, {"copies": 4, "per_nm²": 2.5, "each_further_copy_eV": {"rev-vdW-DF2": 2.82, "r²SCAN+rVV10": 3.02, "optB88-vdW": 2.8, "RPBE": 3.05, "range": "0.25 eV, 9% of their mean size (0.22 eV without RPBE)", "signs": "agree"}, "mean_of_all_copies_eV": {"rev-vdW-DF2": 2.84, "r²SCAN+rVV10": 3.04, "optB88-vdW": 2.82, "RPBE": 3.07}, "in_rev-vdW-DF2": {"copies_by_their_bonds": {"C to 2 Rh and 2 Si": 4}, "bonds_to_the_slab_Å": {"C–Rh": "2.17 to 2.18", "C–Si": "1.83 to 1.84"}, "to_the_nearest_other_copy_Å": "5.57", "mean_bader_charge_e": -1.68, "work_function_eV": 5.15, "largest_move_of_a_slab_atom_Å": 0.3, "the_last_copy's_wavenumbers_cm-1": "292 470 782", "structure_Å": "C 3.90 3.63 0.82; C 8.59 0.64 0.82; C 7.72 9.62 0.82; C -0.80 6.63 0.82"}}, {"copies": 8, "per_nm²": 5.1, "mean_of_all_copies_eV": {"rev-vdW-DF2": 2.98, "r²SCAN+rVV10": 3.17, "optB88-vdW": 2.96, "RPBE": 3.26}, "in_rev-vdW-DF2": {"copies_by_their_bonds": {"C to 2 Rh and 2 Si": 8}, "bonds_to_the_slab_Å": {"C–Rh": "2.04 to 2.30", "C–Si": "1.80 to 1.97"}, "to_the_nearest_other_copy_Å": "2.89 to 3.61", "copies_under_a_slab_atom": 1, "mean_bader_charge_e": -1.67, "work_function_eV": 5.14, "largest_move_of_a_slab_atom_Å": 1.36, "the_last_copy's_wavenumbers_cm-1": "275 397 659", "structure_Å": "C 3.52 3.53 0.94; C 7.21 9.40 0.78; C 1.21 9.04 0.88; C 10.56 3.08 0.88; C 8.15 0.40 0.85; C -1.24 6.40 0.86; C 5.93 6.07 0.90; C -3.47 10.55 0.03"}}, {"copies": 12, "per_nm²": 7.6, "mean_of_all_copies_eV": {"rev-vdW-DF2": 3.0, "r²SCAN+rVV10": 3.22, "optB88-vdW": 2.95, "RPBE": 3.28}, "in_rev-vdW-DF2": {"copies_by_their_bonds": {"C to 2 Rh and 2 Si": 12}, "bonds_to_the_slab_Å": {"C–Rh": "2.04 to 2.21", "C–Si": "1.80 to 1.93"}, "to_the_nearest_other_copy_Å": "2.82 to 3.60", "copies_under_a_slab_atom": 4, "mean_bader_charge_e": -1.66, "work_function_eV": 4.88, "largest_move_of_a_slab_atom_Å": 1.12, "the_last_copy's_wavenumbers_cm-1": "299 420 831", "structure_Å": "C 1.47 3.94 0.22; C -2.18 10.48 0.22; C 8.04 9.99 0.85; C 7.21 4.49 0.22; C 4.21 4.00 0.85; C 6.11 7.01 0.85; C 2.29 1.01 0.85; C 5.30 9.94 0.22; C 8.25 0.51 1.04; C -1.14 6.50 1.04; C 10.64 3.20 1.04; C 1.25 9.20 1.04"}}, {"copies": 16, "per_nm²": 10.1, "mean_of_all_copies_eV": {"rev-vdW-DF2": 2.98, "r²SCAN+rVV10": 3.23, "optB88-vdW": 2.93, "RPBE": 3.27}, "in_rev-vdW-DF2": {"copies_by_their_bonds": {"C to 2 Rh and 2 Si": 12, "C to 3 Rh and 2 Si": 4}, "bonds_to_the_slab_Å": {"C–Rh": "2.02 to 2.51", "C–Si": "1.83 to 1.98"}, "to_the_nearest_other_copy_Å": "2.77 to 2.93", "copies_under_a_slab_atom": 8, "mean_bader_charge_e": -1.63, "work_function_eV": 4.92, "largest_move_of_a_slab_atom_Å": 1.5, "the_last_copy_is_bonded": "C to 2 Rh and 2 Si", "the_last_copy's_wavenumbers_cm-1": "346 429 778", "structure_Å": "C 1.42 3.99 0.41; C 10.27 7.03 0.10; C 6.01 10.40 -0.13; C 6.41 0.93 0.21; C 6.12 7.40 0.99; C 1.36 10.08 1.16; C 2.21 1.38 1.17; C 10.62 4.16 1.26; C -2.00 11.36 -0.20; C 11.69 1.76 0.19; C 7.05 4.71 0.28; C 2.46 7.77 0.10; C -0.41 6.98 1.23; C 8.52 10.14 1.07; C 9.04 0.97 1.18; C 4.34 4.16 1.07"}}, {"copies": 17, "per_nm²": 10.7, "mean_of_all_copies_eV": {"rev-vdW-DF2": 3.0, "r²SCAN+rVV10": 3.25, "optB88-vdW": 2.96, "RPBE": 3.31}, "in_rev-vdW-DF2": {"copies_by_their_bonds": {"C to 2 Rh and 2 Si": 11, "C to 3 Rh and 2 Si": 4, "C to 3 Rh and 1 Si": 1, "C to 2 Rh and 1 Si": 1}, "bonds_to_the_slab_Å": {"C–Rh": "1.92 to 2.46", "C–Si": "1.81 to 2.00"}, "to_the_nearest_other_copy_Å": "2.65 to 3.01", "copies_under_a_slab_atom": 10, "mean_bader_charge_e": -1.57, "work_function_eV": 4.77, "largest_move_of_a_slab_atom_Å": 1.57, "the_last_copy_is_bonded": "C to 2 Rh and 1 Si", "the_last_copy's_wavenumbers_cm-1": "322 565 761", "structure_Å": "C 10.56 4.08 1.17; C 8.20 9.98 1.22; C -2.14 10.89 0.05; C 6.09 7.10 1.14; C -0.65 6.06 0.59; C 7.11 4.50 0.32; C 1.69 10.25 1.02; C 2.48 7.41 0.39; C 12.15 2.25 -0.15; C 5.63 9.99 0.09; C 1.91 3.74 0.12; C 6.65 1.00 0.13; C 2.28 1.07 1.20; C 4.47 3.94 1.24; C 9.40 0.96 1.18; C 9.87 6.92 0.34; C -0.35 8.66 0.20"}}], "denser_layers": "With 18 copies PET-MAD's relaxations left no such layer: two copies came within bonding distance (32 starts). DFT didn't try that count. So the last row is where the search ended, and a real layer may saturate before or after it.", "unevenness": "In rev-vdW-DF2 these counts lie above patches of a thinner and a denser layer: 8 (0.39 eV a cell), 12 (0.39 eV a cell). Either the copies gather into islands, or the denser layer rebuilds the face, or the cell or the search missed a lower arrangement.", "lower_structures": ["In rev-vdW-DF2, with 17 in the cell, a start in which two copies came within bonding distance ended 1.12 eV a cell lower, so that layer is at best metastable."], "whether_the_methods_agree_on_further_copies": {"margin_eV": 0.05, "on_each_member's_sign": {"agree": 2, "disagree": 0}, "on_each_pair's_order": {"agree": 1, "disagree": 0}}, "doubts": ["Some of these results are doubtful; see the notes after them."], "notes_on_the_results": {"doubts": ["With 8, 12, 16, 17 in the cell, atoms of the slab move by up to 1.6 Å, which the listed structures don't show. So those energies include a lifting of atoms or a rebuilding of the face, which wasn't searched for itself. They can lie several eV a cell above the lowest, so no further copy's energy is listed between such a row and the next."]}, "run_times": ["a search for a fragment's layers with the learned potential PET-MAD (116 atoms): 1,678 s on 16 vCPUs (AMD EPYC).", "anneals by molecular dynamics, and relaxations with a learned potential, and not DFT, 6 runs (97 to 113 atoms): 88 to 136 s each on one shared H100.", "relaxations with a learned potential, and not DFT, 6 runs (97 to 113 atoms): 1 to 3 s each on one shared H100.", "rev-vdW-DF2 relaxation of a slab in our DFT code, 23 runs (96 to 113 atoms): 34 to 482 s each on 16 vCPUs (AMD EPYC).", "rev-vdW-DF2 single point on a slab in our DFT code, with a search for lower electronic states, 8 runs (96 to 113 atoms): 20 to 342 s each on 16 vCPUs (AMD EPYC).", "r²SCAN+rVV10 single point on a slab in our DFT code, with a search for lower electronic states, 7 runs (96 to 113 atoms): 98 to 219 s each on 16 vCPUs (AMD EPYC, Intel Xeon).", "optB88-vdW single point on a slab in our DFT code, with a search for lower electronic states, 7 runs (96 to 113 atoms): 34 to 69 s each on 16 vCPUs (AMD EPYC).", "RPBE single point on a slab in our DFT code, with a search for lower electronic states, 7 runs (96 to 113 atoms): 19 to 42 s each on 16 vCPUs (AMD EPYC).", "rev-vdW-DF2 force constants of an adsorbate by finite differences in our DFT code, 6 runs (97 to 113 atoms): 140 to 178 s each on 16 vCPUs (AMD EPYC)."]}